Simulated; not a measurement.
{"material": "A free film of polar orthorhombic (Pca2₁) HfO2 with (100) faces, 3 layers of cations thick, at its crystal's own lattice, bare", "series": ["A free film of polar orthorhombic (Pca2₁) HfO2 with (100) faces, at its crystal's own lattice, bare. What changes is the thickness.", "A free film of HfO2 with faces that come from the fluorite cube's {100}, 3 layers of cations thick, at its crystal's own lattice, bare. What changes is the phase and its face."], "method": "Plane-wave PAW DFT in VASP 6.6.1, with static nuclei and a 600 eV cutoff, on a neutral periodic film of Hf6O12 with 14 Å of vacuum and a dipole correction. It was cut from the crystal's r²SCAN+rVV10 structure (indexed on a cell of 5.225, 5.015 and 5.038 Å at 90.0°, 90.0° and 90.0°), with a face of 5.015 × 5.038 Å at 90.0°. Energies are on a 2×2 k-mesh that is shifted off Γ. Levels are on a 2×2 one with Γ, which can miss a band's edge, and so are HSE06's energies, as differences from r²SCAN+rVV10's. One-shot HSE06 is HSE06's energy and levels on r²SCAN+rVV10's orbitals, without self-consistency. There is no vibrational energy, substrate or electrode. The learned potential PET-MAD, with an electrostatic term of ours, relaxed 157 arrangements of a face on 1 cut between the layers of cations, with the inside held, and then 16 whole films. It also relaxed 18 starts made from the forms that like films take at another thickness or strain, in a smaller cell or in a like compound. With steps from PET-MAD, r²SCAN+rVV10 relaxed 5 structures, and this is the lowest that keeps the phase. The others ended -1.08, -1.08, -2.78 and -2.79 eV from it. One that only DFT keeps may have little or no barrier against leaving its phase. No larger cell was searched, and no other phase unless this film or a like one fell into it. Every atom was free, with no symmetry. The other functionals' values are single points on that structure and on its crystal's. By our own marks, a film keeps its phase if at most a twentieth of its middle layers' bonds break, as few are new, and as vectors they lie within 0.35 Å of the crystal's on average. A bond that moves by over 1.2 Å counts as broken.", "known_errors": ["r²SCAN+rVV10's bare surface energies, as means over Wulff shapes, against 17 measured on oxides, nearly all by calorimetry on powders: 28% off on average (our mark is 25%), and 7 are too large in size; the changes between them are 79% off (mark 50%), and 37 of 49 go the right way. This missed our marks. The measurements disagree too: monoclinic ZrO2 has 3.45 J/m² by its heat of solution (Radha et al., 2009), and 1.93 by that of adsorbing water (Drazin and Castro, 2015).", "r²SCAN+rVV10's shifts of the outer atoms, against 18 from diffraction on TiO2, Al2O3, MgO and ZnO: 64% off on average (our mark is 40%), and 12 are too large in size; 16 of 18 have the right sign. This missed our marks.", "The crystals' ionisation energies in HSE06, one-shot or self-consistent, against 9 from photoemission on oxides and GaN: 7% off on average (our mark is 10%), and 3 are too large in size; the changes between them are 71% off (mark 50%), and 24 of 27 go the right way. This missed our marks.", "A search with twice the effort, from another seed, found a lower form, by over 0.02 J/m², in 0 of 40 bare films that keep their phase. The largest gain was 0.00 J/m², or 0% of their mean surface energy.", "The records give the forms so found, but a film with no such start may have missed as much.", "In PBEsol, Quantum ESPRESSO's energies for each area differ from VASP's by 1.1% on average, in 82 of our bare films.", "On average over the 348 of our bare HfO2 films that had both, one-shot HSE06 differs from self-consistent HSE06 by 0.3% in the energy for each area, +0.05 eV (+0.6%) in the ionisation energy and +0.13 eV (+2.5%) in the gap.", "Another code, our DFT code, with its own PAW files, puts the polar, antipolar and tetragonal crystals' r²SCAN+rVV10 energies over the monoclinic's within 2.1 meV per cation of VASP's, and within 3.5%."], "doubts": ["Some of these results are doubtful; see the notes after them."], "thickness_at_the_crystal's_density_nm": 0.78, "r²SCAN+rVV10_phase": "Of the 28 bonds that its middle has as cut, it has broken 0, and it has made 0 new. As vectors they lie 0.22 Å from the crystal's. The coordination there is 6.8. So it keeps its phase. It is only metastable, as another film that was found lies 2.79 eV a cell (464 meV per cation) lower in r²SCAN+rVV10, at the same lattice. Of the 28 bonds that that one's middle has as cut, it has broken 4, and it has made 0 new. As vectors they lie 0.52 Å from the crystal's. The coordination there is 5.6. So it has left its phase, as it was cut. Of the compound's crystals that we calculated, each turned and strained to fit, the nearest to its middle is non-polar orthorhombic (Pbcn), with the atoms a root-mean-square 0.19 Å off, and the next is tetragonal (P4₂/nmc), at 0.28 Å. That is no close fit.", "energies": {"about": "The film's energy over that of its crystal, for the area of its two faces, so it's their mean.", "surface_energy_J_per_m2": {"r²SCAN+rVV10": 2.739, "r²SCAN": 2.485, "PBEsol": 2.329, "LDA": 2.568, "one-shot HSE06": 2.328, "HSE06": 2.32, "spread_as_percent_of_the_main_value": 15}, "the_compound's_usual_phase": "monoclinic (P2₁/c)", "the_film's_energy_over_that_phase's_crystal_meV_per_cation": {"r²SCAN+rVV10": 1484.3, "r²SCAN": 1367.9, "PBEsol": 1284.4, "LDA": 1398.2, "one-shot HSE06": 1295.4, "HSE06": 1291.7}, "its_own_crystal's_part_of_that_meV_per_cation": {"r²SCAN+rVV10": 44.8, "r²SCAN": 61.7, "PBEsol": 60.0, "LDA": 48.6, "one-shot HSE06": 71.9, "HSE06": 72.4}}, "r²SCAN+rVV10_stress": {"about": "The film's stress beyond its crystal's, as the mean of its two faces. It's positive where a face would shrink, and x is along the cell's first axis.", "surface_stress_N_per_m": {"xx": -2.85, "yy": 0.79, "xy": -0.01}}, "r²SCAN+rVV10_polarisation": {"cations'_mean_shift_against_the_anions_along_x_y_and_the_normal_A": {"in_the_crystal": [0.0, -0.287, 0.0], "in_the_film's_middle": [0.0, -0.323, 0.0]}, "about_that_shift": "The film's is the crystal's, plus the mean change in each middle cation's offset from the centre of the 8 anions that are its nearest in the unstrained crystal. ", "that_shift_in_the_middle_along_the_crystal's_as_percent_of_it": 112}, "levels_eV": {"the_top's_vacuum_over_the_bottom's": {"r²SCAN+rVV10": 0.0, "r²SCAN": 0.0, "PBEsol": 0.0, "LDA": 0.0, "HSE06": 0.0}, "about_the_edges": "Against the vacuum beside each face. The film's own edges are its last filled and first empty levels, wherever in the film they lie. The crystal's edges are those of the bulk, placed by the mean potential at the middle layers' cations, so they leave out surface states and confinement.", "the_film's_own_edges": {"r²SCAN+rVV10": {"top": {"ionisation_energy": 6.91, "electron_affinity": 3.25}, "bottom": {"ionisation_energy": 6.9, "electron_affinity": 3.25}, "gap": 3.65}, "one-shot HSE06": {"top": {"ionisation_energy": 7.66, "electron_affinity": 2.9}, "bottom": {"ionisation_energy": 7.66, "electron_affinity": 2.9}, "gap": 4.76}, "HSE06": {"top": {"ionisation_energy": 7.63, "electron_affinity": 2.98}, "bottom": {"ionisation_energy": 7.62, "electron_affinity": 2.97}, "gap": 4.65}}, "the_crystal's_edges": {"r²SCAN+rVV10": {"top": {"ionisation_energy": 7.6, "electron_affinity": 2.61}, "bottom": {"ionisation_energy": 7.59, "electron_affinity": 2.6}, "gap": 4.99}, "one-shot HSE06": {"top": {"ionisation_energy": 8.35, "electron_affinity": 2.11}, "bottom": {"ionisation_energy": 8.35, "electron_affinity": 2.11}, "gap": 6.24}, "HSE06": {"top": {"ionisation_energy": 8.34, "electron_affinity": 2.19}, "bottom": {"ionisation_energy": 8.34, "electron_affinity": 2.19}, "gap": 6.15}}}, "r²SCAN+rVV10_structure": {"about": "Coordinations are Hoppe's effective ones, with their weighted bond lengths. An anion's charge is Bader's, with its hydrogens'. A face's anions are those down to 1.2 Å under its outer layer of cations.", "space_group_within_0.05_A": "P2_1", "its_cut_leaves_two_like_faces": true, "the_crystal": {"coordination": 6.8, "bond_A": 2.131, "bader_charge_e": 2.66, "anions": ["4 O on 3 cations at 2.10 Å, -1.32 e", "4 O on 4 cations at 2.17 Å, -1.34 e"]}, "layers_of_cations_from_the_top": {"coordination": [4.9, 6.8, 4.9], "bond_A": [2.049, 2.124, 2.049], "bader_charge_e": [2.57, 2.64, 2.57]}, "spacings_between_them_A": [2.544, 2.543], "their_changes_from_the_crystal's_percent": [-2.6, -2.6], "each_face's_anions_and_any_foreign_ones_inside": {"top": ["2 O on 2 cations at 1.97 Å, -1.23 e", "1 O on 3 cations at 2.13 Å, -1.34 e", "1 O on 4 cations at 2.24 Å, -1.36 e"], "bottom": ["2 O on 2 cations at 1.97 Å, -1.23 e", "1 O on 3 cations at 2.13 Å, -1.34 e", "1 O on 4 cations at 2.24 Å, -1.36 e"]}, "cell_A": [[5.015, 0.0, 0.0], [0.0, 5.038, 0.0], [0.0, 0.0, 21.3]], "fractional_positions": {"O": "0.4273 0.4526 0.6711; 0.9185 0.6374 0.6528; 0.0825 0.1077 0.5967; 0.5449 0.9859 0.5646; 0.5513 0.4902 0.5546; 0.0716 0.5932 0.5316; 0.9277 0.0933 0.4684; 0.4480 0.9900 0.4454; 0.4545 0.4858 0.4354; 0.9169 0.6076 0.4033; 0.0809 0.1371 0.3473; 0.5722 0.9522 0.3289", "Hf": "0.7388 0.3154 0.6265; 0.2599 0.7225 0.6124; 0.2699 0.2301 0.5127; 0.7296 0.7300 0.4873; 0.7394 0.2222 0.3876; 0.2606 0.8151 0.3735"}}, "notes_on_the_results": {"doubts": ["Any faces with which it leaves its phase are passed over, so its faces needn't be those that it has at other thicknesses.", "The lowest form with which it passes our marks differs from those of the like films of Hf0.5Zr0.5O2 and ZrO2.", "No barrier towards the lower film was calculated, so this one may only rest on a shoulder on the way there."]}, "run_times": ["a crystal's r²SCAN+rVV10 relaxation in VASP, with steps from PET-MAD, 6 runs (12 atoms): 264 to 519 s each on 8 vCPUs (AMD EPYC).", "a search of the faces with the learned potential PET-MAD, 2 runs (18 atoms): 93 to 237 s each on 16 vCPUs (AMD EPYC).", "a film's r²SCAN+rVV10 relaxation in VASP, with steps from PET-MAD, 6 runs (18 atoms): 222 to 996 s each on 8 vCPUs (AMD EPYC, Intel Xeon).", "relaxations with the learned potential PET-MAD, 2 runs (18 atoms): 30 to 61 s each on 8 vCPUs (AMD EPYC, Intel Xeon).", "a film's single points in VASP, in r²SCAN+rVV10, r²SCAN, PBEsol and the LDA, with Bader's charges by critic2 (18 atoms): 270 s on 8 vCPUs (AMD EPYC).", "a film's one-shot HSE06 single point in VASP, after one in r²SCAN+rVV10 (18 atoms): 107 s on 16 vCPUs (AMD EPYC).", "a film's HSE06 single point in VASP, after one in r²SCAN+rVV10 (18 atoms): 726 s on 16 vCPUs (Intel Xeon).", "a crystal's single points in VASP, in r²SCAN+rVV10, r²SCAN, PBEsol and the LDA, with Bader's charges by critic2, 2 runs (12 atoms): 174 to 257 s each on 8 vCPUs (AMD EPYC).", "a crystal's one-shot HSE06 single point in VASP, after one in r²SCAN+rVV10, 3 runs (12 atoms): 95 to 135 s each on 8 vCPUs (AMD EPYC).", "a crystal's HSE06 single point in VASP, after one in r²SCAN+rVV10 (12 atoms): 544 s on 16 vCPUs (AMD EPYC).", "a crystal's HSE06 single point in VASP, after one in r²SCAN+rVV10, 2 runs (12 atoms): 583 to 599 s each on 32 vCPUs (AMD EPYC).", "a crystal's r²SCAN+rVV10 relaxation in VASP, with steps from PET-MAD, 3 runs (12 to 24 atoms): 415 to 482 s each on 16 vCPUs (AMD EPYC).", "a crystal's single points in VASP, in r²SCAN+rVV10, r²SCAN, PBEsol and the LDA, with Bader's charges by critic2 (12 atoms): 176 s on 16 vCPUs (AMD EPYC)."]}